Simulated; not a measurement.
{"formula": "Ni3Ge0.75Ga0.25", "space_group": "Pm-3m", "property": "random alloy", "of": {"alloy": "Ni3Ge1-xGax", "x": 0.25}, "method": {"name": "r²SCAN on a special quasirandom cell of 64 atoms, at 0 K and without the entropy of mixing", "program": "The DFT code, and icet 4.0 for the arrangement", "known_error": "We have no test on such alloys, and in our tests on eight alloys of two metals, the mixing energy missed the measured or fitted one by 17 meV per atom on average, and by 48 in Cu–Au."}, "notes": ["In our tests on metals, r²SCAN made strong magnets' moments 14% too large on average, and gave moments to many that have no magnetic order, which can also shift a mixing energy.", "The cell holds only 4 Ga atoms, so it is a rough stand-in for a random alloy.", "The distances are means over each shared site's 12 nearest atoms."], "structure": {"cell": {"a": 3.534}, "sites": [["Ni", "3c", 0, 0.5, 0.5], [{"Ge": 0.75, "Ga": 0.25}, "1a", 0, 0, 0]], "relaxed_in": "r²SCAN", "starting_structure": "one between the relaxed Ni3Ge and Ni3Ga, both begun in the structure of Ni3Ge, which is a calculated one from the Materials Project"}, "values": {"mixing_energy_meV_per_atom": -1.3, "interaction_parameter_eV_per_shared_site": -0.028, "formation_energy_eV_per_atom": -0.254, "net_spin_moment_μB_per_atom": 0.1, "mean_sizes_of_spin_moments_in_atomic_spheres_μB": {"Ni": 0.17}, "density_g_per_cm3": 9.33, "volume_Å3_per_atom": 11.04, "volume_above_vegards_law_percent": 0.0, "mean_nearest_neighbour_distances_Å": {"Ni–Ge": 2.5, "Ni–Ga": 2.5}}, "ground_state": {"method": "r²SCAN", "program": "dft", "energy_above_hull_meV_per_atom": 0}, "notes_on_the_results": {"notes": ["The mixing energy takes the end members on the cell's own k-points, and would be −1.4 meV per atom with them on their usual meshes. In our tests on small cells of metals, the k-points left errors of up to 4 meV per atom in the mixing energy.", "The cell's spins were started in the ferromagnetic order that was found for Ni3Ga. No other start was tried, so a lower state may exist, and a real alloy's spins may be disordered. The mixing energy is taken from each end member's own lowest state, which for Ni3Ge has no moments.", "The structure is the supercell's average, in Ni3Ge's symmetry, and the atoms lie up to 0.02 Å from its sites. A learned potential took the relaxation's first steps, and DFT finished it.", "The formation energy is relative to ferromagnetic fcc Ni, diamond Ge and α-Ga.", "Another structure of this formula, one from Alexandria in space group P4/mmm, is level with the crystal, and has nearly the same volume."]}, "run_times": {"this_property": ["r²SCAN single point, 12 runs: from 3 s (4 atoms, 256 k-points, spin-polarised) to 24 s (8 atoms, 432 k-points, spin-polarised, light settings) on 4 vCPUs, summing to 96 s.", "r²SCAN relaxation (4 atoms, 864 k-points, spin-polarised, 5 steps): 27 s on 4 vCPUs (AMD EPYC 7571).", "r²SCAN relaxation (4 atoms, 4,394 k-points, spin-polarised, 4 steps): 8 s on 16 vCPUs (AMD EPYC).", "r²SCAN single point with band energies (4 atoms, 11×11×11 k-mesh, bands at 176 k-points): 5 s on 4 vCPUs (AMD EPYC).", "The learned potential PET-OMat, first guess at the structure, which DFT may not use (4 atoms): 10 s on 4 vCPUs (AMD EPYC).", "r²SCAN single point, 11 runs: from 6 s (4 atoms, 686 k-points, light settings) to 31 s (8 atoms, 432 k-points, spin-polarised, light settings) on 4 vCPUs (Intel Xeon), summing to 2.7 min.", "r²SCAN single point, 2 runs (spin-polarised): 14 s (16 atoms, 256 k-points, light settings) and 14 min (64 atoms, 5×5×5 k-mesh) on 16 vCPUs (Intel Xeon).", "r²SCAN relaxation, 2 runs (4 atoms): 12 s (864 k-points, spin-polarised, 5 steps) and 19 s (4,394 k-points, 6 steps) on 4 vCPUs (Intel Xeon).", "r²SCAN relaxation, 3 runs (spin-polarised): from 17 s (4 atoms, 4,394 k-points, 4 steps) to 17 min (64 atoms, 60 k-points, 3 steps) on 16 vCPUs (Intel Xeon), summing to 31 min.", "r²SCAN single point with band energies (4 atoms, 4,394 k-points, bands at 176 k-points, spin-polarised): 21 s on 4 vCPUs (Intel Xeon).", "The learned potential PET-OMat, relaxations of the shaken end members, with the choice of their supercell (64 atoms): 21 s on 4 vCPUs (AMD EPYC).", "icet and the learned potential PET-OMat, search for a special quasirandom structure, and its relaxation to start DFT from (64 atoms): 14 s on 4 vCPUs (AMD EPYC).", "Together these used 13 vCPU-hours.", "Its runs, timed or not, include those on its pure end members."]}}